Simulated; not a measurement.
{"formula": "Pd3PtSb2", "space_group": "Cmc2_1", "property": "Bader charges", "method": {"name": "r²SCAN, with Bader's analysis of the density", "program": "our DFT code", "known_error": "In our tests on over 100 crystals, our DFT code's and VASP's mean charges of an element differed by 0.01 e in the median, and by about 0.3 e at most, in perchlorates, where our DFT code's match a calculation with all the electrons."}, "notes": ["Sites are numbered by element in the order of the structure's list, and are given only where an element's atoms differ by 0.05 e or more.", "A Bader charge is not an oxidation state: in a salt it's usually smaller, and in an alloy it also counts how the atoms share the space.", "Our own script averages the atoms' charges, and gives any maximum of the density on a bond between two like atoms of a non-metal or metalloid to those atoms.", "Electrons between the atoms, as in an electride, count as an atom's unless the density has a maximum there.", "The values leave out spin–orbit coupling."], "structure": {"cell": {"a": 3.56, "b": 17.495, "c": 6.852}, "sites": [["Pd", "4a", 0, 0.0383, 0], ["Pd", "4a", 0, 0.1712, 0.4006], ["Pd", "4a", 0, 0.413, 0.1808], ["Pt", "4a", 0, 0.3279, 0.5547], ["Sb", "4a", 0, 0.2039, 0.7843], ["Sb", "4a", 0, 0.4433, 0.8072]], "relaxed_in": "r²SCAN", "starting_structure": "a calculated one, made by putting other elements into a structure from the Materials Project or the Crystallography Open Database and relaxing it with the learned potential PET-OMat"}, "values": {"mean_charges_e": {"Pd": -0.21, "Pt": -0.65, "Sb": 0.64}, "charges_of_unlike_sites_e": {"Pd1": -0.17, "Pd2": -0.21, "Pd3": -0.25, "Sb1": 0.7, "Sb2": 0.58}, "mean_basin_volumes_Å3": {"Pd": 17.2, "Pt": 19.5, "Sb": 17.7}}, "ground_state": {"method": "r²SCAN", "program": "our DFT code", "energy_above_hull_meV_per_atom": 15, "magnetic_order": "none"}, "run_times": {"this_property": ["Our DFT code, r²SCAN single point with Bader charges (12 atoms, 400 k-points): 71 s on 4 vCPUs (AMD EPYC)."]}}